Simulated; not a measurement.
{"formula": "Na2AsH", "space_group": "I4mm", "property": "elastic stiffness", "method": {"name": "r²SCAN, from the stresses under strains of about 1% with the atoms relaxed, at 0 K", "program": "dft", "known_error": "In our tests of r²SCAN on semiconductors and insulators without moments, the bulk modulus was typically 6% from the measured one (167 crystals), and the shear modulus 4%, mostly too high (57)."}, "notes": ["The constants are the independent ones, in Voigt's notation, with x along a and y in the plane of a and b.", "The first three moduli are a polycrystal's, as Hill's means of Reuss's and Voigt's bounds, and they give the sound speeds and the Debye temperature. The hydrostatic bulk modulus is a single crystal's, in the limit of zero pressure. The minimum conductivity is Cahill's estimate of what vibrations alone would carry in the same solid fully disordered, at high temperature, and isn't the crystal's.", "An elastically stable crystal can still have unstable vibrations.", "The remaining notes are on the crystal's structure and ground state.", "The gap in r²SCAN is typically 20 to 30% too narrow, by our tests."], "values": {"bulk_modulus_GPa": 21.1, "shear_modulus_GPa": 11.5, "young_modulus_GPa": 29.3, "poisson_ratio": 0.27, "elastically_stable": true, "elastic_constants_GPa": {"C11": 48.8, "C12": 8.0, "C13": 9.1, "C33": 40.1, "C44": 7.2, "C66": 11.4}, "density_g_per_cm3": 2.34, "hydrostatic_bulk_modulus_GPa": 21.0, "bulk_modulus_bounds_GPa": [21.0, 21.1], "shear_modulus_bounds_GPa": [10.5, 12.6], "universal_anisotropy_index": 1.0, "bulk_over_shear_modulus": 1.83, "young_moduli_along_x_y_z_GPa": [46.0, 46.0, 37.2], "linear_compressibilities_along_x_y_z_per_TPa": [14.7, 14.7, 18.3], "longitudinal_sound_speed_km_per_s": 3.95, "transverse_sound_speed_km_per_s": 2.22, "mean_sound_speed_km_per_s": 2.47, "debye_temperature_K": 264, "minimum_lattice_thermal_conductivity_W_per_m_K": 0.6}, "structure": {"cell": {"a": 5.13, "c": 6.574}, "sites": [["Na", "4b", 0, 0.5, 0], ["As", "2a", 0, 0, 0.2426], ["H", "2a", 0, 0, 0.4764]], "relaxed_in": "r²SCAN", "starting_structure": "a calculated one from the Alexandria database"}, "ground_state": {"method": "r²SCAN", "program": "dft", "energy_above_hull_meV_per_atom": 0, "magnetic_order": "none"}, "run_times": {"this_property": ["r²SCAN relaxation in a fixed cell for the elastic constants, 5 runs (4 atoms, 192 k-points): from 7 s (2 steps) to 19 s (4 steps) on 4 vCPUs (Intel Xeon), summing to 72 s."]}}